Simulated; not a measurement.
{"material": "amorphous Ge₇Se₅₅Te₃₈", "nominal_atomic_percent": {"Ge": 7.0, "Se": 55.0, "Te": 38.0}, "how_its_cells_were_made": "A learned potential (a NEP) cooled 6 melts of about 100 atoms (starting temperature 1200 K) at 0.7 K/ps, under 0.3 GPa, and another, PET-MAD, annealed them. VASP, in r²SCAN+rVV10 without spin, then relaxed each glass's atoms and volume at 0 K. The melts were cooled under a load, which was chosen to bring six trial glasses near their measured densities. So fast a quench leaves more disorder than a real glass has, and the composition may really crystallise or unmix.", "cell": "Number 6 of 6. One cell's values scatter about the glass's.", "atoms_in_the_cell": {"Ge": 7, "Se": 55, "Te": 38}, "structure": {"method": "A learned potential's quench, last relaxed in r²SCAN+rVV10 by our DFT code.", "cubic_cell_side_angstrom": 14.799, "positions_angstrom": {"Ge": [[8.43, 4.82, 14.37], [1.38, 12.86, 8.61], [3.58, 6.91, 1.52], [4.14, 1.93, 4.48], [11.59, 9.38, 10.93], [8.66, 7.97, 12.76], [2.31, 6.15, 13.12]], "Se": [[13.23, 9.96, 12.6], [4.41, 3.85, 5.9], [4.45, 13.07, 1.31], [7.28, 8.97, 6.76], [10.24, 11.31, 10.59], [0.96, 12.23, 10.9], [2.58, 5.08, 0.41], [10.18, 13.39, 5.94], [4.58, 5.93, 3.47], [0.95, 1.98, 14.5], [1.05, 1.87, 11.1], [2.15, 8.41, 2.68], [3.45, 4.72, 11.62], [5.06, 7.91, 14.77], [3.33, 8.31, 13.16], [14.47, 14.34, 7.88], [5.53, 9.86, 3.35], [10.52, 7.33, 11.4], [12.02, 11.05, 2.78], [1.8, 7.35, 6.49], [6.39, 4.09, 0.57], [1.06, 3.62, 5.67], [7.44, 13.08, 11.7], [12.76, 9.02, 8.85], [6.22, 0.7, 4.37], [13.0, 1.57, 2.25], [13.73, 3.02, 13.94], [11.45, 3.15, 9.46], [6.55, 0.08, 6.65], [1.83, 11.96, 3.42], [12.27, 1.79, 6.21], [13.05, 7.09, 3.49], [6.79, 6.88, 11.75], [10.82, 3.01, 11.85], [12.94, 13.27, 14.07], [6.48, 12.11, 3.69], [13.87, 5.32, 14.43], [3.7, 2.27, 2.22], [8.46, 10.24, 13.18], [8.44, 12.36, 2.5], [3.3, 1.1, 10.82], [2.33, 0.66, 5.39], [10.19, 3.49, 0.4], [0.89, 10.91, 7.24], [7.01, 0.7, 0.17], [3.65, 13.54, 8.35], [10.43, 4.79, 4.07], [0.02, 6.33, 12.49], [7.27, 7.95, 9.04], [8.41, 7.25, 5.51], [12.14, 8.86, 14.35], [8.75, 7.1, 0.15], [4.07, 9.93, 5.18], [1.14, 10.59, 14.66], [9.73, 0.78, 3.26]], "Te": [[6.67, 0.56, 10.98], [8.33, 4.72, 11.75], [13.32, 6.54, 8.66], [7.76, 3.78, 7.58], [0.03, 8.76, 1.25], [7.93, 13.22, 14.55], [8.59, 3.06, 3.91], [10.41, 10.44, 0.71], [3.36, 11.79, 11.69], [6.98, 5.46, 2.68], [4.38, 7.86, 6.73], [4.91, 1.14, 13.11], [0.97, 1.51, 2.27], [0.6, 12.69, 1.31], [11.54, 11.46, 6.85], [2.84, 13.99, 14.34], [3.77, 2.73, 8.17], [0.37, 1.89, 8.71], [12.91, 14.58, 11.86], [9.04, 8.62, 3.45], [10.24, 0.54, 11.77], [13.3, 3.74, 5.07], [3.52, 13.25, 5.82], [14.49, 11.66, 5.12], [12.15, 12.54, 9.37], [11.88, 14.69, 4.37], [1.48, 5.85, 4.43], [11.5, 5.33, 1.71], [10.85, 5.28, 8.29], [11.51, 14.66, 0.87], [3.67, 10.06, 9.36], [1.72, 8.17, 10.24], [6.45, 10.08, 10.1], [5.78, 11.33, 0.01], [11.71, 9.03, 4.33], [8.68, 1.18, 7.51], [2.56, 5.65, 9.35], [5.98, 3.7, 9.63]]}}, "density": {"method": "The volume that VASP's r²SCAN+rVV10 gave after the learned potential's quench.", "known_error": "It was about 4% under the measured density in 32 chalcogenide glasses and films.", "g_per_cm3": 4.97}, "thermal_conductivity": {"method": "Calculated by the harmonic theory of Allen and Feldman, in r²SCAN+rVV10 without spin, by our plane-wave PAW DFT code. That relaxed the cell's atoms again at its volume, to 0.003 eV/Å, and found its force constants by perturbation theory, at 300 eV and Γ. They were interpolated to 4×4×4 wavevectors, with the long-ranged forces of the Born charges. A mode's diffusivity sums its couplings to the others by the heat flux, and we gave that sum's delta function a Gaussian's standard deviation of 0.3 meV, which is four spacings of the lower half of the modes. The modes have Bose–Einstein statistics, and the structure is frozen at every temperature. Anharmonicity, the long free paths of sound waves, any electrons' heat and a film's interfaces are left out.", "known_error": "It usually reads low, and it failed its check on changes. For about 35 chalcogenide glasses and films at room temperature, it gave a median of about 0.75 of the measured value, and 0.6 to 1.15 for eight in ten. Most bulk selenides read about 0.7, as did Ge₂Sb₂Te₅, the best-measured film, while one laboratory's films and two Te-rich glasses mostly read high. It followed the changes among bulk Ge–Ga–Se glasses, but among like tellurides it did worse than assuming none. Other temperatures are unchecked, and many such glasses soften or crystallise below 600 K.", "at_300_k_w_per_m_k": 0.142, "along_x_y_and_z_at_300_k_w_per_m_k": [0.138, 0.13, 0.158], "by_temperature_w_per_m_k": {"100 K": 0.133, "150 K": 0.139, "200 K": 0.141, "250 K": 0.141, "300 K": 0.142, "400 K": 0.143, "500 K": 0.143, "600 K": 0.143}}, "dielectric_response": {"method": "Perturbation theory in r²SCAN+rVV10 by our DFT code, on one shifted k-point, with the ions' part from the harmonic modes at Γ. One soft mode can dominate that part in a cell.", "known_error": "These weren't checked against measurements, and defect levels in a quenched cell's gap can inflate them. In 99 chalcogenide cells the electronic constant was a median 6% above that of a method in VASP, and the static one 9%. In this cell, the program warned that the k-points may be too few for this response.", "electronic_dielectric_constant": 12.2, "static_dielectric_constant": 23.5, "mean_born_charges_e": {"Ge": 2.51, "Se": -1.02, "Te": 1.02}}, "run_times": ["r²SCAN+rVV10 relaxation, perturbation theory with a field and Allen–Feldman sums in our DFT code (100 atoms): 2,923 s on 16 vCPUs (AMD EPYC)."]}